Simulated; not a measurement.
{"formula": "Ti3O5", "space_group": "P2/c", "property": "surface energy and band edges", "of": {"face": "(1 0 0)", "terminations": ["half a plane of O, with O at 0.83 Å and Ti at 1.07 Å beneath it as cut", "half a plane of O, with O at 0.83 Å and Ti at 1.07 Å beneath it as cut"]}, "method": {"name": "r²SCAN+U (U = 1.4 eV on Ti) on a slab", "program": "dft", "known_error": "Magnets with a gap are untested, and on ten faces of other crystals ionisation energies were on average 0.8 eV too low in r²SCAN and 0.4 eV off in HSE06, and up to 1.7 and 1.1 too low. No slab in those tests had a U."}, "notes": ["The slab was started in the crystal's magnetic order, and no other was tried at the face.", "The band edges are the crystal's own, and leave out the face's states in the gap, which either side may hold.", "The moments are sizes, for each element's outermost atoms, however deep those lie. Each is within a sphere whose radius is about 0.4 of its atom's shortest bond, so a change in that bond at the face changes the value by that alone.", "The cut leaves half of one plane on each side, and a face that ends in a whole plane can have very different values.", "The cut breaks 15.5 Ti–O (2.04 to 2.09 Å) bonds per nm², for the two new faces together.", "The slab's two sides end in the same planes, but their atoms may lie differently, so its energy and stress are their means, and any pair of numbers has one for each.", "The slab is bare and stoichiometric. A learned potential (PET-OMat) chose its cut and starting positions, from which r²SCAN+U relaxed it, with its middle held. A reconstruction may have been missed.", "The remaining notes are on the crystal's structure and ground state.", "r²SCAN+U can choose the wrong magnetic order, or give one to a crystal that really has none.", "A U can give moments to a compound with one d electron that really has none, as it does the metal SrVO₃, and VO₂, whose ions really pair."], "caution": "Some of these results are doubtful; see the notes after them.", "structure": {"cell": {"a": 7.153, "b": 5.14, "c": 10.041, "beta": 108.79}, "sites": [["Ti", "4g", 0.1577, 0.2355, 0.3833], ["Ti", "4g", 0.2519, 0.2498, 0.7544], ["Ti", "4g", 0.3424, 0.2535, 0.1193], ["O", "2e", 0, 0.9426, 0.25], ["O", "2f", 0.5, 0.5398, 0.25], ["O", "4g", 0.1231, 0.3973, 0.1758], ["O", "4g", 0.2195, 0.0819, 0.5667], ["O", "4g", 0.2851, 0.4054, 0.9464], ["O", "4g", 0.396, 0.092, 0.3345]], "relaxed_in": "r²SCAN+U (U = 1.4 eV on Ti)", "starting_structure": "a measured one from the Crystallography Open Database", "slab": {"atoms": 96, "thickness_A": 20.3, "surface_cell": {"a": 5.14, "b": 10.04, "gamma": 90.0}}}, "values": {"mean_surface_energy_J_per_m2": 1.17, "ionisation_energy_eV": [4.48, 4.71], "electron_affinity_eV": [3.59, 3.81], "filled_surface_states_above_valence_top_eV": 0.16, "mean_tensile_surface_stress_averaged_over_directions_N_per_m": -1.0, "outer_atoms_move_out_from_slab_middle_A": [{"O": -0.22}, {"O": -0.22}], "moment_within_spheres_of_topmost_atoms_μB": [{"Ti": 0.59}, {"Ti": {"least": 0.02, "greatest": 0.57}}], "their_moment_within_spheres_in_the_crystal_μB": [{"Ti": 0.63}, {"Ti": 0.63}]}, "ground_state": {"method": "r²SCAN+U", "program": "dft", "energy_above_hull_meV_per_atom": 0, "magnetic_order": "antiferromagnetic"}, "notes_on_the_results": {"notes": ["Those differ slightly, which adds to the error of any difference between the runs, and can by itself fail a check.", "A calculation of the band edges in HSE06 failed.", "In the slab's middle, the orbitals that have a U started from the crystal's own filling. Near its faces they went on from a thinner slab's, which had started from that too. The free atoms were slightly shaken. Some or all of the outer Ti ions ended in another filling than the crystal's. The outer ions' other fillings weren't searched, and one may lie lower.", "Another cut of this face gives 1.17 J/m², as the mean of its two sides.", "Another cut of this face, which the learned potential puts about as low or lower, wasn't calculated to the end or failed a check.", "The remaining notes are on the crystal's structure and ground state.", "Against the structure on which the magnetic orders were first compared, the lowest one's relaxation shifts atoms by up to 0.05 Å."]}, "run_times": {"this_property": ["The learned potential PET-OMat, first guess at the structure, which DFT may not use (32 atoms): 13 s on 4 vCPUs (AMD EPYC).", "The learned potential PET-OMat, screening and relaxations of candidate slabs, 4 runs: from 81 s (at most 96 atoms, 1 face) to 9.7 min (at most 200 atoms, 4 faces) on 16 vCPUs, summing to 21 min.", "r²SCAN+U single point, 16 runs (spin-polarised): from 43 s (32 atoms, 90 k-points) to 30 min (96 atoms, 24 k-points, cell with vacuum) on 16 vCPUs (AMD EPYC), summing to 63 min.", "r²SCAN+U relaxation in a fixed cell, 11 runs (spin-polarised): from 2.6 min (32 atoms, 96 k-points, 7 steps) to 11 min (64 atoms, 15 k-points, cell with vacuum, 9 steps) on 16 vCPUs (AMD EPYC), summing to 75 min.", "r²SCAN+U single point with band energies, 5 runs (spin-polarised): from 14 s (32 atoms, 24 k-points, bands at 1 k-point) to 6.4 min (96 atoms, 18 k-points, bands at 22 k-points, cell with vacuum) on 16 vCPUs (AMD EPYC), summing to 20 min.", "HSE06 single point with band energies (32 atoms, 24 k-points, bands at 5 k-points, spin-polarised): 3.5 min on 16 vCPUs (AMD EPYC).", "HSE06 single point, with its SCF unconverged, 4 runs (64 atoms, 8 k-points, spin-polarised, cell with vacuum): 15 to 46 min each on 16 vCPUs (AMD EPYC), summing to 1.9 h.", "r²SCAN+U single point (96 atoms, 18 k-points, spin-polarised, cell with vacuum): 59 min on 16 vCPUs (AMD EPYC).", "r²SCAN+U relaxation in a fixed cell, with its SCF unconverged (64 atoms, 15 k-points, spin-polarised, cell with vacuum): 21 min on 16 vCPUs (AMD EPYC).", "r²SCAN+U relaxation in a fixed cell (64 atoms, 15 k-points, spin-polarised, cell with vacuum, 15 steps): 2.9 h on 32 vCPUs (AMD EPYC).", "Together these used 192 vCPU-hours.", "These runs were for 6 cuts of its faces together."]}}